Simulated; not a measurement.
{"formula": "La2SnO2Se3", "space_group": "Pnma", "property": "electric field gradients and quadrupole couplings", "method": {"name": "r²SCAN", "program": "dft", "known_error": "In our tests on 74 crystals, 83 quadrupole couplings of various elements lay typically 10% from the measured ones, and within 25% four times in five, though small ones can be far off."}, "notes": ["The gradients are for atoms at rest. Vzz is the tensor's principal value of largest size. A coupling is the size of eQVzz/h, for the isotope's tabulated quadrupole moment Q (Stone, IAEA, INDC(NDS)-0833, 2021). A site's number counts its element's sites in the structure's order.", "Spin–orbit coupling is left out, which can move the gradients at and beside Sn. In our tests it moved some heavy elements' by next to nothing, and Bi's in Bi₂Se₃ by over half.", "The remaining notes are on the crystal's structure and ground state.", "The gap in r²SCAN is typically 20 to 30% too narrow, by our tests.", "With spin–orbit coupling a gap in r²SCAN is usually too narrow, so it needn't be nearer the real one than the gap without."], "caution": "The crystal's structure or ground state is in some doubt; see the notes after the results.", "values": {"sites": {"La": {"Vzz_1e21_V_per_m2": 12.5, "asymmetry": 0.05, "Vzz_axis": "along b", "isotope": "139La", "quadrupole_coupling_size_MHz": 62.3, "highest_NQR_line_MHz": 13.3}, "Sn": {"Vzz_1e21_V_per_m2": -13.0, "asymmetry": 0.57}, "O": {"Vzz_1e21_V_per_m2": 0.3, "asymmetry": 0.26, "isotope": "17O", "quadrupole_coupling_size_MHz": 0.185, "highest_NQR_line_MHz": 0.055}, "Se1": {"Vzz_1e21_V_per_m2": -33.9, "asymmetry": 0.23}, "Se2": {"Vzz_1e21_V_per_m2": 38.2, "asymmetry": 0.05}}}, "structure": {"cell": {"a": 6.013, "b": 19.98, "c": 5.984}, "sites": [["La", "8d", 0.2474, 0.0591, 0.0029], ["Sn", "4c", 0.3512, 0.25, 0.4269], ["O", "8d", 0.0009, 0.0006, 0.7486], ["Se", "4c", 0.2701, 0.25, 0.0023], ["Se", "8d", 0.2434, 0.1315, 0.5099]], "relaxed_in": "r²SCAN", "starting_structure": "a guess, made by putting other elements into another crystal's structure, and relaxing or resizing it with learned potentials"}, "ground_state": {"method": "r²SCAN", "program": "dft", "energy_above_hull_meV_per_atom": 0, "magnetic_order": "none"}, "notes_on_the_results": {"notes": ["Among the atoms of La, Vzz lies along 2 different directions.", "The remaining notes are on the crystal's structure and ground state.", "The ground state's band edges weren't searched for again with spin–orbit coupling, so its gap with that may be too wide."]}, "run_times": {"this_property": ["r²SCAN single point with electric field gradients (32 atoms, 48 k-points): 24 s on 16 vCPUs (AMD EPYC)."]}}